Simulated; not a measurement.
{"formula": "Fe3C", "space_group": "Pnma", "property": "relaxed structure and ground state", "method": {"name": "r²SCAN+D4", "program": "dft", "in_general": "The crystal is relaxed with density functional theory in a plane-wave PAW code, using r²SCAN+D4, with spin. That is r²SCAN, a meta-GGA functional, with the D4 correction for dispersion forces. DFT starts from a learned potential's guess (PET-MAD or PET-OMat) where that lies near the starting structure, and from the starting structure too where the guess goes far. A few collinear magnetic orders are tried wherever a moment survives, and the relaxation keeps the starting symmetry unless such an order lowers it. All this is at 0 K, for perfectly ordered crystals, without zero-point energy, spin–orbit coupling or a Hubbard U. D4 adds an attraction between pairs of atoms, whose strength goes by their elements, their numbers of neighbours and their estimated charges, and a term for triples. For many elements the pairs' strength can change abruptly with the number of neighbours, which put steps of up to 40 meV per atom in the energies of their measured crystals as we scaled the cells. Such steps turned up with Be, Na, Mg, K, Ca, Cr, Mn, Fe, Co, Ni, Rb, Sr, Tc, Ru, Pd, In, Sn, Cs, Ba, Eu, Re, Os, Tl and Pb, though seldom with some of them. Smaller ones, of up to about 7 meV per atom, also turned up with some of the other elements, most often Mo and W.", "caveats": ["In our tests, without D4, r²SCAN made most magnetic metals' net moments too large, a few by over half. A weak moment can be several times too large, and even a large one may not be real.", "r²SCAN puts the magnetic metals Cr, Fe and Co too low in energy beside many of their compounds, so one that has been made can seem unstable, most of all where that element is among its competing phases. In our tests, the formation energies of CoSb, Co₂P, Zr₂Co, HfCo₂, FeGe, FeSi and Cr₃Si lay about 0.1 to 0.2 eV per atom above measured ones, but those of Pt's alloys with Cr or Fe (CrPt₃, FePt, FePt₃ and Fe₃Pt) lay about as far below."]}, "notes": ["r²SCAN puts the magnetic metals Cr, Fe and Co too low in energy beside many of their compounds, so one that has been made can seem unstable, most of all where that element is among its competing phases. In our tests, the formation energies of CoSb, Co₂P, Zr₂Co, HfCo₂, FeGe, FeSi and Cr₃Si lay about 0.1 to 0.2 eV per atom above measured ones, but those of Pt's alloys with Cr or Fe (CrPt₃, FePt, FePt₃ and Fe₃Pt) lay about as far below.", "In our tests, without D4, r²SCAN made most magnetic metals' net moments too large, a few by over half. A weak moment can be several times too large, and even a large one may not be real.", "The dispersion term of r²SCAN+D4 can change abruptly with an atom's number of neighbours. As we scaled measured crystals' cells, this put steps of up to 39 meV per atom in the energies of some with Fe. We didn't check this crystal or its elements' references for such a step. One could make its cell and energy wrong."], "values": {"volume_Å3_per_atom": 9.53, "density_g_per_cm3": 7.82, "formation_energy_eV_per_atom": 0.143, "band_gap_eV": 0.0, "magnetic_order": "ferromagnetic", "net_spin_moment_μB_per_formula_unit": 6.91, "largest_atomic_spin_moment_μB": 2.43}, "structure": {"cell": {"a": 5.159, "b": 6.526, "c": 4.531}, "sites": [["Fe", "4c", 0.0387, 0.25, 0.1637], ["Fe", "8d", 0.1747, 0.0617, 0.6634], ["C", "4c", 0.3746, 0.25, 0.9377]], "relaxed_in": "r²SCAN+D4", "starting_structure": "a measured one from the Crystallography Open Database", "before_relaxation": {"space_group": "Pnma", "cell": {"a": 5.092, "b": 6.741, "c": 4.527}, "sites": [["Fe", "4c", 0.0388, 0.25, 0.1578], ["Fe", "8d", 0.1834, 0.0689, 0.6656], ["C", "4c", 0.3764, 0.25, 0.9426]]}}, "measured": ["Measured at an unlisted temperature: a = 5.092 Å, b = 6.741 Å and c = 4.527 Å (Fruchart et al., Journal of Solid State Chemistry, 1984; COD 1008725). The relaxed volume is 1.8% smaller. In the measured cell, the relaxed fractional coordinates put every atom within 0.07 Å of its measured place."], "notes_on_the_results": {"notes": ["Relaxed Fe₃C: space group Pnma, 16 atoms in the primitive cell, 9.53 Å³ per atom, 7.82 g/cm³", "Neighbours: Fe1 has 2 C at 1.99 and 2.01 Å (146° apart) and 12 Fe at 2.44 to 2.70 Å. Fe2 has 3 C (2 at 2.03 and 1 at 2.29 Å, the nearest two 99° apart) and 11 Fe at 2.44 to 2.70 Å. C has 8 Fe (6 at 1.99 to 2.03 and 2 at 2.29 Å).", "Formation energy: 0.143 eV per atom, from ferromagnetic bcc Fe (space group Im-3m) and graphite (space group P6_3/mmc).", "Magnetism: ferromagnetic, with a net moment of 6.91 μB per formula unit (μ₀M = 2.112 T). The moments within atomic spheres, whose radii are about 0.4 of each atom's shortest bond and so grow with it, are Fe1 2.43, Fe2 2.30, C −0.17 μB.", "This is the lowest state found from 16 collinear starts. On the structure relaxed from parallel spins, rougher runs with fewer k-points give the states these energies in meV per Fe, by the share of pairs that are opposed: parallel, 0; half of Fe1–Fe2 at 2.44 Å, half of Fe2–Fe2 at 2.46 Å and half of Fe1–Fe2 at 2.51 Å, +133; none of Fe1–Fe2 at 2.44 Å, half of Fe2–Fe2 at 2.46 Å and all of Fe1–Fe2 at 2.51 Å, +151; all of Fe1–Fe2 at 2.44 Å, half of Fe2–Fe2 at 2.46 Å and none of Fe1–Fe2 at 2.51 Å, +189. With each relaxed and with the full k-points, the best other state lies 112 meV per Fe higher. The list leaves out further states, from +170 up.", "Band gap (r²SCAN+D4): none, so it is a metal. The density of states at the Fermi level, averaged over about 0.1 eV, is 0.53 per eV per atom. Its spin polarisation is 34%, in favour of the minority spin."]}, "run_times": {"this_calculation": ["r²SCAN+D4 single point, 8 runs (16 atoms): from 15 s (200 k-points, light settings) to 2.8 min (200 k-points, spin-polarised, light settings) on 4 vCPUs, summing to 13 min.", "r²SCAN+D4 single point, 11 runs (spin-polarised): from 15 s (16 atoms, 200 k-points, light settings) to 68 s (16 atoms, 560 k-points) on 16 vCPUs (AMD EPYC), summing to 5.0 min.", "r²SCAN+D4 relaxation, 6 runs (16 atoms, spin-polarised): from 49 s (240 k-points, 2 steps) to 13 min (240 k-points, 20 steps) on 16 vCPUs, summing to 31 min.", "r²SCAN+D4 single point with band energies (16 atoms, 560 k-points, bands at 250 k-points, spin-polarised): 2.0 min on 16 vCPUs (Intel Xeon).", "Together these used 11 vCPU-hours."]}}